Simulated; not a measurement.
{"what": "The least recoil energy that knocks GaF off a surface, as in sputtering and in the ion step of plasma atomic layer etching", "surface": "a rearranged form of amorphous InGaZnO₄ with OH, then modified (OH replaced by F: 1 in the cell, or 0.9 per nm²)", "kick": "It's given to the group GaF, led by its Ga, along the outward normal. All its atoms get the same velocity, whereas a real collision usually hits one. Of a recoil of the Ga alone, only 79% would be the motion of the group as a whole, so its threshold could be quite different.", "series": "Other records change the material, its ending, the modifier, its coverage, the kicked atoms or the angle.", "method": "Born–Oppenheimer molecular dynamics in plane-wave PAW DFT, with r²SCAN in VASP, a cutoff of 400 eV and no dipole correction. It has Γ alone, Gaussian smearing of 0.08 eV, whose free energy it follows, and the PAW files F, Ga_d, H, In_d, O and Zn.", "search": "The kicked atoms are given one common velocity, and the rest start still, at 0 K. Velocity Verlet moves them on VASP's forces, with no thermostat and a time step that keeps each move under about 0.1 Å. As bonds stretch, the electrons are solved again from spin-polarised starts, and a lower state is taken. A trial near the threshold then goes back to about where that state became the lower. The energy that it still gains is added to the outward motion of the kicked atoms and their ligands. A trial ends once the leading atom has turned back, or has come clear, with whatever it carries, by 2.5 Å more than the covalent radii's sum and at least 4 Å, or by 0.8 Å less once it's over the whole slab and pulled by under 0.2 eV/Å. One that does neither in 1.6 ps or 700 steps, or that nears the slab's next image, counts as not leaving. One that is clear counts as leaving if it has energy to spare. That is its kinetic energy along the normal, less the binding that remains and the numerical drift of the total energy, of which a hot molecule, or one with atoms that weren't kicked, is charged only its rise's share. The binding comes from the slab and the fragment calculated apart, each neutral and as it stands. Kicks are tried until one that takes it off and one that doesn't lie within 6%. That assumes that a stronger kick never does less, which can fail where the atom runs into others or can take them with it. Where that seemed likely, a weaker kick was tried too.", "limits": "This is one site and one direction, and counts only the first flight. What leaves is taken to be neutral, and the electrons stay in their lowest state that was found. Their total spin is free to change, which a real flight may be too quick for, and would then cost more. There are no vibrations, which would spread the threshold, and no spin–orbit coupling, which would lower it for a heavy open-shell atom. It isn't the ion energy at which sputtering begins, since an ion passes on only part of its energy, and that has to be turned outwards.", "check_against_measurements": "Three thresholds in r²SCAN were checked against electron-beam damage. A threshold's largest part is the energy to free an atom, which was checked by 24 elements' cohesive energies, without zero-point or spin–orbit terms. In r²SCAN those are a mean of 0.36 eV (6%) off, and the differences between elements 0.51 eV (25%), of which 94% have the right sign. The three thresholds meet the marks that were set beforehand, and those differences miss theirs, of 20%. Neither check has a surface of this sort, so it's unchecked.", "slab": "Ga₁₂In₁₂Zn₁₂FH₁₃O₅₄, over 116 Å². The slab was cut from a glass that the learned potential PET-MAD-S 1.6 quenched from the melt, and that r²SCAN+rVV10 relaxed to zero stress. Its lower part is held, and carries three split water molecules. That potential placed the water, and annealed the slab, and r²SCAN+rVV10 then chose among several forms. This is one patch of 1.2 nm² of one glass, whose sites differ from each other and from other patches'. All that, and any count in its name, describes the surface as it was first made. A further search with nothing added, on learned potentials and then in DFT, found a rearranged form, which is the start here. Its energy against the first, in eV a cell, is -0.44 in r²SCAN+rVV10, -0.20 in RPBE and -0.43 in rev-vdW-DF2. Back bonds broken: 3 Ga–O, 2 In–O and 1 Zn–O. New ones: 2 In–O, 1 Ga–O and 1 Zn–O. A real surface needn't have this form. The modified layer is the lowest, in r²SCAN+rVV10 in our DFT code, of those that learned potentials proposed after 4,833 trial structures. A plasma leaves a layer that is less ordered, and often thicker. Its lattice is r²SCAN+rVV10's, from our DFT code. Its free atoms were relaxed in r²SCAN in VASP, to a largest force of 0.02 eV/Å.", "threshold_in_r²SCAN": {"eV": 18.4, "between_eV": [18.07, 18.64], "found": "as the middle of those two kicks, to within 1.6%", "the_Ga_leaves_just_above_it_as": "GaFO"}, "the_kicked_atoms": {"about": "In r²SCAN, before the kick. Bonds are judged by distance, up to 1.25 times the covalent radii's sum, but none is counted between a compound's cations, and only one for an H on a non-metal. Bader's charges scatter by about 0.1 e between like atoms.", "kicked_mass_Da": 88.7, "depth_of_the_Ga_under_the_highest_atom_Å": 2.75, "bonds_to_the_rest_Å": {"Ga–O": [1.84, 1.85, 1.87]}, "bonds_within_the_group_Å": {"Ga–F": [1.8]}, "Bader_charges_e": {"the_kicked_Ga": 1.94, "the_whole_group": 1.18, "mean_of_the_atoms_that_hold_it": {"O": -1.27}}, "the_slab's_gap_on_these_k_points_eV": 1.92}, "frozen_removal_energy": {"about": "The energy to take the kicked atoms far away with every atom frozen, theirs and the slab's, as single points on the r²SCAN structure. The slab and the free atoms are each neutral, and each the lowest that a few starting spins led to. The other methods start from r²SCAN's electronic states, and only rVV10 has long-range dispersion. Nothing relaxes, so it's more than a desorption energy.", "eV": {"r²SCAN": 8.57, "r²SCAN+rVV10": 8.84, "PBEsol": 8.32, "RPBE": 6.91, "HSE06": 8.68}, "the_methods": "agree that it costs energy", "spread_eV": 1.93, "spread_%_of_r²SCAN's": 22.5, "moments_in_r²SCAN_μB": {"free GaF": 0, "the slab that is left": 2.0}}, "trials_in_r²SCAN": [{"kick_eV": 12.3, "outcome": "the Ga turned back", "after_fs": 350, "steps_calculated": 240, "highest_rise_of_the_group's_centre_Å": 4.22, "drift_of_the_total_energy_%_of_the_kick": 7.0}, {"kick_eV": 15.38, "outcome": "the Ga turned back", "after_fs": 352, "steps_calculated": 235, "highest_rise_of_the_group's_centre_Å": 4.38, "drift_of_the_total_energy_%_of_the_kick": 4.5}, {"kick_eV": 16.98, "outcome": "the Ga turned back", "after_fs": 372, "steps_calculated": 264, "highest_rise_of_the_group's_centre_Å": 6.42, "gained_by_changes_of_spin_state_eV": 0.03, "drift_of_the_total_energy_%_of_the_kick": 2.7}, {"kick_eV": 18.07, "outcome": "the Ga turned back", "after_fs": 321, "steps_calculated": 215, "highest_rise_of_the_group's_centre_Å": 6.89, "gained_by_changes_of_spin_state_eV": 0.02, "drift_of_the_total_energy_%_of_the_kick": 0.2}, {"kick_eV": 18.64, "outcome": "GaFO leaves", "after_fs": 203, "steps_calculated": 136, "highest_rise_of_the_group's_centre_Å": 7.05, "kinetic_energy_along_the_normal_eV": 3.04, "binding_that_remains_eV": 0.14, "spare_eV": 2.9, "gained_by_changes_of_spin_state_eV": 0.03, "drift_of_the_total_energy_%_of_the_kick": 0.0}, {"kick_eV": 19.23, "outcome": "GaFO leaves", "after_fs": 168, "steps_calculated": 113, "highest_rise_of_the_group's_centre_Å": 6.58, "kinetic_energy_along_the_normal_eV": 4.53, "binding_that_remains_eV": 0.07, "spare_eV": 4.33, "gained_by_changes_of_spin_state_eV": 0.04, "drift_of_the_total_energy_%_of_the_kick": 1.1}], "the_slowest_flight_that_left": {"about": "In r²SCAN, after the kick of 18.64 eV. The rise, the kinetic energy and the pull are along the normal, for the centre of mass of the kicked atoms with any ligands that hung on them, less any that have broken away. Their moment is that within the PAW spheres, which hold only part of it.", "columns": ["fs", "rise_Å", "kinetic_energy_eV", "the_cell's_potential_energy_eV", "pull_back_eV_per_Å", "moment_μB"], "rows": [[8.41, 0.53, 17.33, 1.29, 4.29, 0.0], [17.19, 1.05, 14.8, 3.47, 5.31, 0.0], [26.19, 1.53, 12.17, 5.46, 5.44, 0.0], [36.69, 2.04, 9.57, 6.97, 4.85, 0.0], [48.69, 2.56, 7.36, 8.15, 3.5, 0.17], [60.69, 3.01, 6.17, 9.33, 1.7, 0.18], [75.69, 3.54, 5.4, 9.65, 1.65, 0.21], [90.69, 4.04, 4.53, 10.13, 1.71, 0.21], [107.19, 4.53, 3.9, 10.51, 0.74, 0.18], [123.69, 5.01, 3.96, 10.35, -0.31, 0.12], [141.69, 5.53, 3.5, 10.61, 1.56, 0.08], [159.69, 6.01, 3.1, 10.98, 0.24, 0.04], [180.69, 6.53, 2.51, 11.01, 1.22, 0.0], [201.16, 7.02, 2.72, 11.38, 0.27, 0.0]], "hardest_pull_eV_per_Å": 5.51, "at_a_rise_of_Å": 1.13, "as_GaFO_comes_clear": {"angle_from_the_normal_deg": 35, "kinetic_energy_of_its_sideways_motion_eV": 1.44, "kinetic_energy_of_its_rotation_and_vibration_eV": 0.27, "kinetic_energy_of_the_slab_eV": 2.47, "largest_move_of_an_atom_of_the_slab_Å": 2.01}}, "tests_of_the_method": {"The frozen removal energy in r²SCAN on a shifted 2×2 mesh": {"eV": 8.59, "difference_eV": 0.02, "difference_%": 0.2}}, "structure": {"about": "In Å, with atoms counted from 0.", "cell": [[10.829, 0.0, 0.0], [0.318, 10.751, 0.0], [0.0, 0.0, 26.2]], "symbols": ["O", "O", "Zn", "Zn", "O", "In", "In", "O", "O", "O", "Zn", "O", "O", "In", "Ga", "Ga", "O", "O", "O", "O", "O", "Zn", "O", "In", "In", "O", "O", "O", "O", "In", "O", "In", "Zn", "O", "Ga", "Zn", "In", "O", "Zn", "O", "O", "H", "H", "O", "H", "H", "O", "H", "H", "In", "O", "O", "O", "O", "Ga", "O", "O", "Zn", "O", "O", "Ga", "O", "O", "O", "Ga", "Ga", "In", "Zn", "Zn", "In", "In", "Ga", "O", "O", "O", "Ga", "O", "O", "Zn", "Zn", "O", "O", "O", "O", "Ga", "Ga", "Ga", "O", "O", "O", "H", "O", "H", "O", "H", "O", "O", "H", "H", "O", "H", "H", "O", "F"], "positions": [[8.868, 9.608, 3.05], [4.489, 2.702, 5.114], [3.717, 7.121, 3.902], [6.086, 3.032, 4.03], [6.423, 4.947, 3.963], [3.377, 4.463, 5.578], [2.622, 1.39, 5.402], [1.716, 3.176, 5.243], [3.888, 10.652, 4.162], [0.259, 7.92, 5.051], [0.766, 6.134, 4.088], [2.601, 5.678, 4.016], [10.501, 5.272, 5.447], [7.698, 0.346, 4.124], [4.83, 9.322, 5.173], [9.493, 8.29, 4.071], [5.386, 7.717, 4.442], [3.435, 8.628, 6.243], [8.09, 4.944, 6.619], [6.345, 10.305, 5.376], [8.415, 7.617, 5.45], [1.709, 9.127, 5.236], [9.246, 10.39, 5.787], [6.727, 6.307, 5.645], [10.23, 7.105, 6.838], [7.258, 2.042, 5.269], [2.184, 5.177, 7.183], [3.678, 0.929, 7.12], [9.913, 2.411, 6.734], [0.573, 3.853, 6.89], [4.987, 5.459, 6.582], [7.68, 9.351, 6.783], [4.381, 7.154, 7.381], [0.994, 0.127, 5.881], [10.218, 0.599, 6.681], [8.079, 2.971, 6.749], [5.629, 1.426, 6.6], [6.286, 7.765, 7.385], [2.419, 8.978, 7.968], [6.467, 2.804, 7.964], [10.09, 6.826, 2.95], [9.985, 6.903, 2.0], [9.552, 5.044, 5.396], [6.706, 1.677, 2.732], [6.159, 1.301, 2.038], [6.772, 5.285, 3.134], [2.513, 8.651, 3.381], [1.832, 8.44, 2.737], [3.297, 10.146, 3.561], [2.422, 5.433, 9.26], [0.557, 8.536, 7.823], [3.32, 7.409, 8.922], [10.421, 5.451, 8.231], [7.203, 5.728, 9.252], [10.29, 9.295, 9.129], [8.771, 8.284, 8.469], [6.604, 0.106, 8.018], [5.854, 4.64, 8.193], [2.869, 10.207, 9.416], [1.437, 2.173, 8.141], [2.877, 1.173, 8.758], [9.832, 0.307, 8.527], [3.558, 1.968, 10.271], [8.799, 3.017, 9.385], [8.839, 4.895, 8.976], [7.099, 7.548, 9.056], [7.309, 1.427, 9.429], [4.127, 8.66, 10.226], [9.452, 0.611, 11.999], [1.982, 2.477, 11.81], [10.678, 2.16, 9.437], [4.708, 3.351, 10.702], [8.243, 8.067, 11.976], [0.348, 1.192, 11.188], [10.279, 6.474, 12.83], [7.841, 3.706, 11.703], [7.881, 0.067, 10.938], [1.056, 3.905, 10.366], [10.254, 8.36, 12.369], [1.807, 10.198, 11.255], [6.448, 2.792, 10.9], [6.073, 8.569, 10.193], [9.237, 5.038, 10.939], [10.989, 9.157, 10.786], [8.473, 6.282, 12.295], [7.11, 9.43, 11.485], [0.25, 5.179, 11.632], [7.236, 5.069, 12.75], [9.944, -0.707, 13.348], [3.757, 3.66, 12.314], [3.692, 4.582, 12.597], [1.75, 6.222, 11.124], [2.03, 7.117, 11.432], [8.932, 2.464, 12.563], [9.758, 2.904, 12.856], [13.792, 8.58, 11.778], [0.604, 3.8, 12.975], [14.264, 8.739, 12.607], [0.729, 4.139, 13.871], [4.383, 4.688, 9.518], [3.729, 11.209, 12.735], [-1.262, -0.65, 14.232], [2.456, 0.624, 12.678], [5.814, 9.956, 12.621]], "held_atoms": [0, 1, 2, 3, 4, 5, 6, 7, 8, 9, 10, 11, 12, 13, 14, 15, 16, 17, 18, 19, 20, 21, 22, 23, 24, 25, 26, 27, 28, 29, 30, 31, 32, 33, 34, 35, 36, 37, 38, 39, 40, 41, 42, 43, 44, 45, 46, 47, 48], "kicked_atoms": [85, 103], "direction_of_the_kick": [0, 0, 1], "moves_of_over_0.2_Å_by_the_end_of_the_trial_at_18.64_eV": {"Ga 54": [-0.18, 0.02, 0.12], "O 58": [-0.18, 0.07, -0.06], "O 63": [-0.05, 0.21, 0.22], "Zn 67": [0.03, -0.25, 0.11], "Zn 68": [-0.14, 0.45, 0.23], "In 70": [-0.19, -0.06, -0.04], "O 72": [0.03, -0.41, 5.02], "O 74": [-0.88, 1.09, 0.98], "Ga 75": [-0.04, 0.38, -0.12], "O 76": [0.84, 0.57, -0.44], "Zn 78": [0.04, 0.55, 0.31], "Zn 79": [-0.09, 0.13, -0.2], "O 81": [-0.1, -0.25, 0.08], "O 82": [-0.05, 0.32, 0.14], "O 83": [-0.07, -0.16, 0.12], "Ga 84": [-0.24, 0.02, 1.35], "Ga 85": [1.69, -1.62, 7.1], "Ga 86": [-0.11, -0.05, -0.31], "O 87": [-0.13, 0.01, 0.41], "O 88": [0.27, 0.62, 0.21], "H 90": [0.04, 0.01, 0.21], "O 91": [-0.42, 0.23, -0.28], "H 92": [-0.68, 0.3, -0.41], "O 93": [-0.18, 0.42, 0.09], "H 94": [-0.25, 0.44, 0.22], "O 96": [-0.16, 0.39, -0.01], "H 97": [-0.33, 0.08, 0.08], "H 98": [-0.03, 0.56, -0.12], "H 100": [-0.24, 0.06, 0.27], "H 101": [1.47, 1.06, -0.86], "O 102": [-0.21, 0.09, 0.12], "F 103": [3.95, -0.94, 6.89]}}, "run_times": ["r²SCAN relaxation in VASP (104 atoms): 805 s on 32 vCPUs (AMD EPYC).", "single point in VASP (r²SCAN), 6 runs (101 to 104 atoms): 114 to 917 s each on 32 vCPUs (AMD EPYC, Intel Xeon).", "single points of a free atom or molecule in VASP, in several spin states (r²SCAN), 3 runs (2 to 3 atoms): 67 to 85 s each on 16 vCPUs (AMD EPYC, Intel Xeon).", "a leg of a r²SCAN trajectory in VASP, 39 runs (104 atoms): 356 to 5,122 s each on 32 vCPUs (AMD EPYC, Intel Xeon).", "single points in VASP (r²SCAN, r²SCAN+rVV10, PBEsol, RPBE), 2 runs (102 to 104 atoms): 164 to 743 s each on 32 vCPUs (AMD EPYC, Intel Xeon).", "single points of a free atom or molecule in VASP, in several spin states (r²SCAN, r²SCAN+rVV10, PBEsol, RPBE) (2 atoms): 118 s on 16 vCPUs (Intel Xeon).", "r²SCAN single point in VASP, with Bader's charges by critic2 (104 atoms): 158 s on 32 vCPUs (AMD EPYC).", "single points in VASP (r²SCAN, HSE06), 2 runs (102 to 104 atoms): 683 to 1,657 s each on 32 vCPUs (AMD EPYC, Intel Xeon).", "single points of a free atom or molecule in VASP, in several spin states (r²SCAN, HSE06) (2 atoms): 105 s on 16 vCPUs (Intel Xeon)."]}